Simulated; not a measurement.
{"formula": "Ti2VPt9", "space_group": "P4/mmm", "property": "magnetic ground state among collinear orders", "method": {"name": "r²SCAN", "program": "dft", "known_error": "On metals of V to Ni other than oxides and halides in our tests, it told rightly whether a magnet has a net moment or is an antiferromagnet in 82 of 96, made strong magnets' net moments 14% too large on average, and gave moments to 13 of 22 that have no magnetic order. Its competing phases and elements may have used any of our builds. Put on one zero, their energies agreed within 0.13 meV per atom in nine of ten, but about one magnetic run in fifty ended in another state."}, "notes": ["The moments are spins alone, and a site's is that within a sphere whose radius is about 0.4 of its atom's shortest bond.", "A label such as Pt1 counts that element's sites, in the structure's order.", "The values with spin–orbit coupling rest on a further run, with no atom moved and the spins started along c. All the others leave it out.", "The polarisation is averaged over about 0.1 eV.", "Moments that are too large can reverse the polarisation's sign, as they do in iron.", "In our tests r²SCAN made most magnetic metals' net moments too large, a few by over half. A weak moment can be several times too large, and even a large one may not be real."], "caution": "Some of these results are doubtful; see the notes after them.", "structure": {"cell": {"a": 3.915, "c": 11.748}, "sites": [["Ti", "2g", 0, 0, 0.3313], ["V", "1a", 0, 0, 0], ["Pt", "1c", 0.5, 0.5, 0], ["Pt", "2e", 0, 0.5, 0.5], ["Pt", "2h", 0.5, 0.5, 0.3338], ["Pt", "4i", 0, 0.5, 0.1679]], "relaxed_in": "r²SCAN", "starting_structure": "a calculated one from the Alexandria database"}, "values": {"magnetic_order": "ferromagnetic", "kind_of_order_is_decided_in_this_method": false, "net_moment_μB_per_formula_unit": 1.79, "magnetisation_T": 0.12, "site_moments_μB": {"Ti": 0.06, "V": 1.81, "Pt1": -0.04, "Pt4": -0.04}, "spin_polarisation_at_fermi_level_percent": 40, "with_spin_orbit": {"sizes_of_spin_moments_μB": {"V": 1.79}, "net_spin_moment_μB_per_formula_unit": 1.75}, "without_it_on_the_same_k_points": {"sizes_of_spin_moments_μB": {"V": 1.81}, "net_spin_moment_μB_per_formula_unit": 1.77}, "list_of_orders": [{"order": "parallel spins", "energy_meV_per_magnetic_atom": 0}, {"order": "spins opposed in none of the V–V pairs at 3.92 Å and all at 11.75 Å", "energy_meV_per_magnetic_atom": 3.3}, {"order": "spins opposed in 1/4 of the V–V pairs at 3.92 Å and none at 11.75 Å", "energy_meV_per_magnetic_atom": 31}, {"order": "spins opposed in all of the V–V pairs at 3.92 Å and none at 11.75 Å", "energy_meV_per_magnetic_atom": 57}]}, "ground_state": {"method": "r²SCAN", "program": "dft", "energy_above_hull_meV_per_atom": 0}, "notes_on_the_results": {"notes": ["By their coarse meshes of k-points, the list's energies can be several meV off.", "The magnetic order is undecided, since the lowest states are too close to rank with confidence. One of them has opposed spins and no net moment, and the values are for another.", "This is the lowest state found from eight collinear starts. The list's distances and energies, per V, are from rougher runs with fewer k-points, on the structure relaxed from parallel spins. With the full k-points, and relaxed only where that promised a gain, the best other state lies 3.7 meV per V higher. The list leaves out further states, from +57 up."]}}